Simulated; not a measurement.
{"material": "YAs on 4H-SiC(000-1)", "family": "contacts to silicon carbide", "design": {"semiconductor": "4H-SiC", "face": "(000-1)", "contact": "YAs"}, "name": "YAs on 4H-SiC(000-1)", "semiconductor": "4H-SiC", "semiconductor_face": "(000-1)", "contact": "YAs", "contact_structure": "rock salt", "contact_space_group": "Fm-3m", "spin": "none, so any magnetic order is left out", "terminating_element": null, "segregated_element": null, "method": "Periodic cells of alternating semiconductor and contact, each with two interfaces and its own orientation of the contact, which takes the strain. The learned potential PET-MAD chose each cell's endings and arrangement. Our DFT code then relaxed all but the semiconductor's middle in r²SCAN (PAW, 480 eV). A barrier joins r²SCAN's Fermi level to the bulk's HSE06 band edges through the electrostatic potential in that middle, with spin–orbit coupling in the valence edge. It is the named face's, and the interface energy is the mean of that face's and the opposite one's. The interface energy is against the bulk semiconductor and the strained contact, whose strain energy is the learned potential's, at the chemical potentials given, which are in the middle of any range that is left free, and against the pure element for any added atoms. That with no reservoir has each cell at the potentials that favour it least, of those that the two crystals allow. A relaxation has settled once its forces are under 0.12 eV/Å and the next step promises under 0.03 eV, or once they are under 0.35 eV/Å and two steps have gained under 0.03 eV.", "check_against_measurements": {"summary": "This method failed its comparison with measurements on such contacts. Against 8 published barriers of cleanly laid or reacted contacts on bare 6H-SiC, it was 0.39 eV off (root mean square), and 0.18 eV too high on average. Seven more, on oxygen-covered 3C-SiC, were 0.71 eV too low. Over all 15, the difference between two contacts was 0.51 eV off, which is worse than the 0.41 eV of predicting none, and had the right sign in only 12 of 23 pairs that differ by 0.2 eV or more. Most compounds, and interface energies, are unchecked. The calculated gaps are 0.11 to 0.14 eV under the measured ones in Hara's thesis (Kyoto University). So these values are this method's, and aren't known to be a real contact's.", "properties": {}}, "notes": ["with one cell, the barrier is that of the arrangement found, and another search could give a different one", "on this polar face the barrier is rough, as the potential's slope in the semiconductor's middle is followed in a straight line to the face", "arsenic's chemical potential is against its layers as r²SCAN relaxed them, which lie much further apart than in grey arsenic", "every interface is clean and at 0 K; the search lets the outer 3 to 4 Å of each crystal mix, which for a reactive metal can take up most or all of the contact, as that may be only 11 Å thick", "the search is short and can miss the lowest arrangement, and the barriers have no image lowering or band bending", "the k-mesh is shifted to leave out the zone's centre, so states at a band's very edge aren't sampled; a negative barrier means that the Fermi level lies in the band, and its size is rough", "VASP supplied the band edges' small steps from the k-mesh to the true extrema, and the spin–orbit shift", "the search could add or remove outer atoms, so the element that meets the contact needn't be the one that usually ends this face"], "caution": "Some of these results are doubtful; see the notes after them.", "electron_barrier_eV": 2.82, "hole_barrier_eV": 0.32, "hse06_band_gap_eV": 3.14, "interface_energy_J_per_m2": 2.3, "interface_energy_with_no_reservoir_J_per_m2": 3.42, "values_are": "means over the cells", "cells_without_a_result": 0, "barrier_standard_error_eV": 0.27, "barrier_standard_error_is": "from the 0.27 eV by which such a contact's cells usually scatter", "chemical_potentials_against_the_elements_eV": {"Si": -0.36, "C": -0.36, "Y": -1.83, "As": -1.83}, "cells": [{"contact_face": "(111)", "contact_strains_percent": [-1.2, -1.2], "area_angstrom2": 57.4, "formula": "C58As16Si56Y20", "electron_barrier_eV": 2.82, "hole_barrier_eV": 0.32, "interface_energy_J_per_m2": 2.3, "rough_electron_barrier_at_the_opposite_face_eV": 1.87, "k_mesh": [4, 4, 1], "largest_force_eV_per_angstrom": 0.101, "relaxation_settled": true, "thickest_mixed_layer_angstrom": 0.0, "contact_atoms": 36, "contact_atoms_over_3.6_angstrom_from_the_semiconductors": 27, "structure_from_the_learned_potential": {"lattice_angstrom": [[6.152, 5.327, 0.0], [-7.689, 2.664, 0.0], [1.914, -1.069, 36.803]], "species": ["As", "As", "As", "As", "Y", "Y", "Y", "Y", "C", "C", "Si", "Si", "Si", "C", "C", "C", "C", "C", "C", "Si", "Si", "Si", "C", "Si", "Si", "Si", "Si", "Si", "Si", "Si", "Si", "C", "C", "C", "C", "C", "C", "C", "Si", "Si", "Si", "Si", "Si", "Si", "Si", "C", "C", "C", "C", "C", "C", "C", "Si", "Si", "Si", "Si", "Si", "Si", "Si", "C", "C", "C", "C", "C", "C", "C", "Si", "Si", "Si", "Si", "Si", "Si", "Si", "C", "C", "C", "C", "C", "C", "C", "Si", "Si", "Si", "Si", "Si", "Si", "Si", "C", "C", "C", "C", "C", "C", "C", "Si", "Si", "Si", "Si", "Si", "Si", "Si", "C", "C", "C", "C", "C", "C", "C", "Si", "Si", "Si", "Si", "Si", "Si", "Si", "C", "C", "C", "C", "C", "C", "C", "Y", "Y", "Y", "Y", "As", "As", "As", "As", "Y", "Y", "Y", "Y", "As", "As", "As", "As", "Y", "Y", "Y", "Y", "As", "As", "As", "As", "Y", "Y", "Y", "Y"], "cartesian_positions_angstrom": [[1.944, 6.887, -12.804], [-1.113, 4.174, -12.534], [-5.033, 5.616, -12.447], [-1.978, 8.047, -12.509], [-5.753, 3.274, -11.049], [-1.968, 1.91, -10.925], [1.176, 5.008, -10.806], [-2.81, 5.376, -10.673], [-3.67, 3.2, -9.725], [-4.244, 1.888, -9.764], [-0.244, 3.574, -8.157], [1.462, 6.414, -8.122], [-3.277, 3.604, -7.895], [1.326, 4.552, -8.454], [-1.683, 4.503, -7.347], [-0.112, 1.884, -7.277], [-0.118, 7.165, -7.34], [4.436, 4.526, -7.258], [-4.793, 4.556, -7.233], [2.655, 3.791, -7.395], [-1.698, 6.296, -7.977], [-6.312, 3.662, -7.977], [-3.196, 1.826, -7.213], [-1.661, 0.979, -7.922], [-0.024, 1.806, -5.38], [1.626, 4.396, -5.305], [-4.644, 4.435, -5.331], [4.61, 4.464, -5.344], [-3.101, 1.781, -5.353], [-1.555, 4.454, -5.408], [-0.018, 7.106, -5.412], [-6.179, 3.549, -4.731], [3.133, 3.523, -4.643], [-3.082, 3.557, -4.732], [-1.541, 6.221, -4.753], [-1.55, 0.906, -4.72], [0.005, 3.575, -4.758], [1.524, 6.205, -4.744], [-6.152, 3.552, -2.832], [3.076, 3.552, -2.832], [-3.076, 3.552, -2.832], [-1.538, 6.215, -2.832], [-1.538, 0.888, -2.832], [0.0, 3.552, -2.832], [1.538, 6.215, -2.832], [-4.614, 2.664, -2.209], [-3.076, 5.327, -2.209], [-1.538, 2.664, -2.209], [0.0, 5.327, -2.209], [0.0, 0.0, -2.209], [1.538, 2.664, -2.209], [3.076, 5.327, -2.209], [-4.614, 2.664, -0.315], [-3.076, 5.327, -0.315], [-1.538, 2.664, -0.315], [0.0, 5.327, -0.315], [0.0, 0.0, -0.315], [1.538, 2.664, -0.315], [3.076, 5.327, -0.315], [-6.152, 3.552, 0.315], [3.076, 3.552, 0.315], [-3.076, 3.552, 0.315], [-1.538, 6.215, 0.315], [-1.538, 0.888, 0.315], [0.0, 3.552, 0.315], [1.538, 6.215, 0.315], [-6.152, 3.552, 2.203], [3.076, 3.552, 2.203], [-3.076, 3.552, 2.203], [-1.538, 6.215, 2.203], [-1.538, 0.888, 2.203], [0.0, 3.552, 2.203], [1.538, 6.215, 2.203], [0.0, 1.776, 2.826], [1.538, 4.44, 2.826], [-4.614, 4.44, 2.826], [4.614, 4.44, 2.826], [-3.076, 1.776, 2.826], [-1.538, 4.44, 2.826], [0.0, 7.103, 2.826], [0.0, 1.773, 4.726], [1.54, 4.439, 4.727], [-4.615, 4.441, 4.727], [4.612, 4.437, 4.727], [-3.078, 1.776, 4.726], [-1.536, 4.44, 4.726], [0.0, 7.103, 4.735], [-6.151, 3.556, 5.357], [3.075, 3.551, 5.36], [-3.075, 3.555, 5.348], [-1.543, 6.212, 5.357], [-1.542, 0.886, 5.348], [0.003, 3.547, 5.347], [1.542, 6.211, 5.357], [0.008, 3.554, 7.242], [-1.539, 0.874, 7.242], [-3.086, 3.554, 7.243], [3.076, 3.549, 7.265], [-1.549, 6.212, 7.262], [-6.148, 3.558, 7.262], [1.543, 6.204, 7.262], [-1.539, 2.66, 7.83], [-0.006, 5.32, 7.841], [-0.002, 0.004, 7.841], [-4.608, 2.659, 7.842], [1.54, 2.679, 7.887], [3.089, 5.313, 7.888], [-3.093, 5.318, 7.888], [-1.538, 2.66, 9.711], [-0.042, 5.331, 9.756], [0.027, 0.029, 9.756], [-4.6, 2.622, 9.757], [1.507, 2.689, 9.822], [-3.084, 5.283, 9.825], [3.113, 5.338, 9.824], [1.528, 6.198, 10.319], [-6.136, 3.549, 10.321], [-1.546, 6.226, 10.321], [-1.498, 0.899, 10.439], [-3.083, 3.504, 10.439], [-0.034, 3.577, 10.44], [3.076, 3.548, 10.57], [-2.506, 6.893, 12.327], [-5.098, 4.058, 12.335], [1.433, 5.056, 12.336], [-1.542, 2.674, 12.41], [-0.006, 7.108, 13.949], [-2.975, 4.531, 14.101], [3.712, 5.826, 14.098], [0.786, 2.983, 14.104], [3.073, 3.561, 15.778], [-0.723, 4.906, 15.756], [-0.017, 0.841, 15.75], [-3.886, 2.26, 15.752], [-2.308, 6.652, 17.46], [1.545, 5.35, 17.462], [-5.408, 4.007, 17.444], [-1.546, 2.666, 17.428], [0.758, 3.112, 19.137], [-3.09, 4.434, 19.136], [3.846, 5.782, 19.152], [-0.003, 7.122, 19.148], [3.059, 3.532, 20.838], [-0.782, 4.898, 20.815], [0.007, 0.904, 20.85], [-3.856, 2.236, 20.85], [-1.529, 2.708, 22.508], [-5.392, 3.988, 22.566], [1.511, 5.323, 22.513], [-2.31, 6.649, 22.518]]}, "structure_relaxed_in_r2scan": {"lattice_angstrom": [[6.152, 5.327, 0.0], [-7.689, 2.664, 0.0], [2.068, -0.85, 36.614]], "species": ["As", "As", "As", "As", "Y", "Y", "Y", "Y", "C", "C", "Si", "Si", "Si", "C", "C", "C", "C", "C", "C", "Si", "Si", "Si", "C", "Si", "Si", "Si", "Si", "Si", "Si", "Si", "Si", "C", "C", "C", "C", "C", "C", "C", "Si", "Si", "Si", "Si", "Si", "Si", "Si", "C", "C", "C", "C", "C", "C", "C", "Si", "Si", "Si", "Si", "Si", "Si", "Si", "C", "C", "C", "C", "C", "C", "C", "Si", "Si", "Si", "Si", "Si", "Si", "Si", "C", "C", "C", "C", "C", "C", "C", "Si", "Si", "Si", "Si", "Si", "Si", "Si", "C", "C", "C", "C", "C", "C", "C", "Si", "Si", "Si", "Si", "Si", "Si", "Si", "C", "C", "C", "C", "C", "C", "C", "Si", "Si", "Si", "Si", "Si", "Si", "Si", "C", "C", "C", "C", "C", "C", "C", "Y", "Y", "Y", "Y", "As", "As", "As", "As", "Y", "Y", "Y", "Y", "As", "As", "As", "As", "Y", "Y", "Y", "Y", "As", "As", "As", "As", "Y", "Y", "Y", "Y"], "cartesian_positions_angstrom": [[1.828, 6.599, -12.529], [-1.215, 4.034, -12.292], [-5.208, 5.335, -12.321], [-2.139, 7.864, -12.321], [-5.899, 2.984, -10.86], [-1.986, 1.818, -10.813], [1.208, 4.641, -10.422], [-2.973, 5.532, -10.598], [-3.832, 2.943, -9.554], [-4.291, 1.65, -9.559], [-0.069, 3.492, -8.009], [1.604, 6.294, -7.765], [-3.144, 3.482, -7.781], [1.525, 4.457, -7.402], [-1.576, 4.429, -7.326], [-0.005, 1.779, -7.23], [0.019, 7.121, -7.248], [4.64, 4.45, -7.298], [-4.626, 4.462, -7.225], [3.114, 3.552, -7.985], [-1.495, 6.231, -7.975], [-6.165, 3.596, -7.876], [-3.024, 1.76, -7.114], [-1.526, 0.901, -7.948], [-0.002, 1.775, -5.351], [1.53, 4.44, -5.396], [-4.618, 4.45, -5.339], [4.623, 4.443, -5.382], [-3.051, 1.767, -5.284], [-1.547, 4.442, -5.382], [0.001, 7.113, -5.348], [-6.151, 3.557, -4.714], [3.071, 3.566, -4.748], [-3.074, 3.56, -4.712], [-1.537, 6.214, -4.741], [-1.522, 0.877, -4.7], [-0.002, 3.559, -4.752], [1.536, 6.208, -4.725], [-6.152, 3.552, -2.832], [3.076, 3.552, -2.832], [-3.076, 3.552, -2.832], [-1.538, 6.215, -2.832], [-1.538, 0.888, -2.832], [0.0, 3.552, -2.832], [1.538, 6.215, -2.832], [-4.614, 2.664, -2.209], [-3.076, 5.327, -2.209], [-1.538, 2.664, -2.209], [0.0, 5.327, -2.209], [0.0, 0.0, -2.209], [1.538, 2.664, -2.209], [3.076, 5.327, -2.209], [-4.614, 2.664, -0.315], [-3.076, 5.327, -0.315], [-1.538, 2.664, -0.315], [0.0, 5.327, -0.315], [0.0, 0.0, -0.315], [1.538, 2.664, -0.315], [3.076, 5.327, -0.315], [-6.152, 3.552, 0.315], [3.076, 3.552, 0.315], [-3.076, 3.552, 0.315], [-1.538, 6.215, 0.315], [-1.538, 0.888, 0.315], [0.0, 3.552, 0.315], [1.538, 6.215, 0.315], [-6.152, 3.552, 2.203], [3.076, 3.552, 2.203], [-3.076, 3.552, 2.203], [-1.538, 6.215, 2.203], [-1.538, 0.888, 2.203], [0.0, 3.552, 2.203], [1.538, 6.215, 2.203], [0.0, 1.776, 2.826], [1.538, 4.44, 2.826], [-4.614, 4.44, 2.826], [4.614, 4.44, 2.826], [-3.076, 1.776, 2.826], [-1.538, 4.44, 2.826], [0.0, 7.103, 2.826], [-0.001, 1.774, 4.724], [1.539, 4.438, 4.726], [-4.615, 4.441, 4.726], [4.611, 4.438, 4.726], [-3.079, 1.776, 4.724], [-1.538, 4.44, 4.724], [-0.001, 7.102, 4.733], [-6.152, 3.556, 5.353], [3.075, 3.551, 5.355], [-3.076, 3.554, 5.346], [-1.544, 6.213, 5.353], [-1.543, 0.887, 5.345], [0.0, 3.548, 5.346], [1.54, 6.212, 5.353], [0.007, 3.554, 7.238], [-1.54, 0.877, 7.238], [-3.086, 3.554, 7.239], [3.073, 3.549, 7.258], [-1.551, 6.212, 7.255], [-6.15, 3.559, 7.256], [1.542, 6.205, 7.256], [-1.54, 2.662, 7.835], [-0.006, 5.321, 7.836], [-0.005, 0.004, 7.835], [-4.61, 2.66, 7.837], [1.539, 2.68, 7.883], [3.088, 5.314, 7.882], [-3.096, 5.319, 7.882], [-1.541, 2.662, 9.708], [-0.042, 5.33, 9.742], [0.024, 0.029, 9.74], [-4.603, 2.624, 9.744], [1.503, 2.683, 9.813], [-3.085, 5.286, 9.814], [3.112, 5.338, 9.813], [1.53, 6.205, 10.308], [-6.146, 3.546, 10.314], [-1.544, 6.221, 10.305], [-1.502, 0.898, 10.444], [-3.087, 3.511, 10.446], [-0.032, 3.576, 10.447], [3.072, 3.548, 10.576], [-2.503, 6.924, 12.284], [-5.041, 4.05, 12.277], [1.421, 4.998, 12.272], [-1.538, 2.661, 12.385], [0.008, 7.104, 13.929], [-2.965, 4.526, 14.099], [3.723, 5.811, 14.098], [0.79, 2.98, 14.108], [3.08, 3.551, 15.769], [-0.703, 4.899, 15.733], [-0.01, 0.825, 15.732], [-3.879, 2.265, 15.733], [-2.298, 6.648, 17.471], [1.553, 5.343, 17.462], [-5.396, 3.991, 17.455], [-1.538, 2.662, 17.437], [0.763, 3.106, 19.131], [-3.073, 4.427, 19.128], [3.856, 5.775, 19.138], [0.004, 7.11, 19.153], [3.064, 3.534, 20.836], [-0.762, 4.877, 20.833], [0.006, 0.894, 20.854], [-3.841, 2.231, 20.87], [-1.519, 2.695, 22.534], [-5.389, 3.997, 22.539], [1.549, 5.315, 22.514], [-2.315, 6.626, 22.516]]}}], "notes_on_the_results": {"notes": ["at hole barriers under 0.48 eV the Fermi level is inside r²SCAN's own valence band, whose holes may hold the barrier up", "the search could add or remove atoms at the chemical potentials given, as if from a reservoir, and the interface energy includes what that gained; had the two crystals been their only source, with pure elements left over, the same cells would give 3.42 J/m², or less if those elements reacted in turn"]}, "run_times": ["structure search with the learned potential PET-MAD (150 atoms): 541 s on 16 vCPUs (Intel Xeon).", "r²SCAN relaxation in our DFT code (150 atoms): 487 s on 16 vCPUs (Intel Xeon).", "r²SCAN single point in our DFT code (150 atoms): 616 s on 16 vCPUs (Intel Xeon)."]}